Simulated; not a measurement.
{"formula": "LaAl2", "space_group": "Imma", "property": "Bader charges", "method": {"name": "r²SCAN, with Bader's analysis of the density", "program": "our DFT code", "known_error": "In our tests on over 100 crystals, our DFT code's and VASP's mean charges of an element differed by 0.01 e in the median, and by about 0.3 e at most, in perchlorates, where our DFT code's match a calculation with all the electrons."}, "notes": ["A Bader charge is not an oxidation state: in a salt it's usually smaller, and in an alloy it also counts how the atoms share the space.", "Our own script averages the atoms' charges, and gives any maximum of the density on a bond between two like atoms of a non-metal or metalloid to those atoms.", "Electrons between the atoms, as in an electride, count as an atom's unless the density has a maximum there."], "caution": "The crystal's structure or ground state is in some doubt; see the notes after the results.", "structure": {"cell": {"a": 4.562, "b": 7.586, "c": 8.348}, "sites": [["La", "4e", 0, 0.25, 0.0541], ["Al", "8h", 0, 0.0603, 0.664]], "relaxed_in": "r²SCAN", "starting_structure": "a calculated one from the Alexandria database"}, "values": {"mean_charges_e": {"La": 1.18, "Al": -0.59}, "mean_basin_volumes_Å3": {"La": 24.8, "Al": 23.7}}, "ground_state": {"method": "r²SCAN", "program": "our DFT code", "energy_above_hull_meV_per_atom": 56, "magnetic_order": "ferromagnetic"}, "notes_on_the_results": {"notes": ["The remaining notes are on the crystal's structure and ground state.", "The crystal lies 56 meV per atom above another structure of this formula, one from the Materials Project in space group Fd-3m.", "DFT often gives a metal weak moments that the real one lacks, so this one's may not be real."]}, "run_times": {"this_property": ["Our DFT code, r²SCAN single point with Bader charges, 2 runs (6 atoms, 648 k-points, spin-polarised): 20 to 24 s each on 16 vCPUs (Intel Xeon)."]}}